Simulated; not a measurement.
{"material": "P-3m1 La₂O₃(01-11), distorted by relaxation, on Pm-3m FeCo(110)", "what": "A dielectric film's permittivity, and the inverse capacitance of its ideal interface, calculated in r²SCAN+rVV10", "check_against_measurements": "The interface capacitance from this method failed its check against measurements, so it is only an ideal, abrupt interface's and shouldn't be taken for a real device's. On six measured capacitors it did worse than guessing, being about 60 m²/F too low for two of amorphous Al₂O₃, for which sapphire stood in, and from 7 too low to 9 too high for the others. The permittivities were far better than guessing, but also missed the bars that were set beforehand: the static one through a few crystals with soft modes, and the electronic one narrowly.", "cell": {"method": "Both lattices are from r²SCAN+rVV10 in VASP, and the electrode is strained to fit the film. This is the pair's smallest fit, whose faces needn't be those that would grow. The learned potential PET-MAD, with D3's dispersion, relaxed 32 placings and chose the endings and how the two lie. The potential has no spin, so it held the electrode rigid, with stand-ins for any Fe or Co. r²SCAN+rVV10 in our DFT code then relaxed the stack to 0.01 eV/Å, within any symmetry that it nearly had, and with the electrode's last 3 Å held where that potential left it. In DFT the electrode started as a ferromagnet. It wasn't searched for unstable modes, and nothing tests whether the two would react.", "film": {"bulk_lattice_lengths_A": [3.924, 3.924, 6.077], "atoms": 80, "thickness_between_outer_atoms_A": 23.3, "plane_at_the_interface_before_relaxing": "2 O"}, "electrode": {"bulk_lattice_lengths_A": [2.828, 2.828, 2.828], "atoms": 50, "thickness_between_outer_atoms_A": 8.3, "plane_at_the_interface_before_relaxing": "5 Fe and 5 Co", "strain_in_the_plane": "−1.5% and −1.9%"}, "shortest_distance_across": "1.90 Å, from the electrode's Fe to the film's O"}, "warnings": ["Some of these results are doubtful; see the notes after them."], "definitions": "The permittivity is along the film's normal. For a film of thickness t, 1/C per area is t/(ε ε₀) plus this one interface's inverse capacitance, and a capacitor's other interface adds its own. t counts from where the film would begin if all its atoms had the density of its middle, and each Å by which that plane is moved into the film adds 11.29/ε m²/F. A negative value only means that the film acts thinner than t. The added oxide thickness is the same quantity in Å of SiO₂. The electrode's imperfect screening is included. A small part of that, the Fermi level's rise within its bands, was worked out from its levels outside the program. Here t counts from 1.40 Å above the electrode's highest atom. Our DFT code's own output counts t from the input's dielectric_boundary, midway between the two sides, and lacks that small part, so it prints another value.", "with_relaxed_ions": {"method": "r²SCAN+rVV10, on 7×2 k-points with 0.15 eV of Gaussian smearing. A charged sheet over the film draws in 3×10¹² electrons per cm², and the values come from a straight line through the potential's change in the film. The ions relax in its field, at 0 K, with the film free along its normal and in shear but clamped in its plane. Constant forces cancel those that the first relaxation left.", "program": "Our DFT code (PAW, 500 eV)", "known_error": "The permittivity was a median of 4% from measurements at room temperature, on 39 crystals, but four of the five measured above 30 came out 18 to 110% too high. The inverse capacitance failed its check, and in trials on about 40 stacks a thicker film, a tighter relaxation or an electrode's finer k-mesh moved it by up to 0.8 m²/F, but for one that then fell into another structure.", "warnings": ["Some of these results are doubtful; see the notes after them."], "moment_of_the_cell_bohr_magnetons": 117.7, "errors_from_the_lines_bend_and_any_leak_alone": {"permittivity": 0.6, "inverse_capacitance_m2_per_F": 0.1}, "static_permittivity": 24.9, "inverse_interface_capacitance_m2_per_F": 0.0, "added_oxide_thickness_A": 0.0, "notes_on_the_results": {"warnings": ["The gate stack's results may be inaccurate because the permittivity varies by 2.2% near the middle of the film. Use a thicker film of one material."]}}, "with_frozen_ions": {"method": "r²SCAN+rVV10, on 7×2 k-points with 0.15 eV of Gaussian smearing. A charged sheet over the film draws in 3×10¹² electrons per cm², and the values come from a straight line through the potential's change in the film. The ions are frozen.", "program": "Our DFT code (PAW, 500 eV)", "known_error": "The permittivity was 5% too high on average, against 36 measured crystals. This inverse capacitance wasn't compared with measurements. A k-mesh twice as fine moved it by up to 0.3 m²/F on ten electrodes. VASP repeated it within 0.5 on five of the six stacks that had a value in both codes.", "moment_of_the_cell_bohr_magnetons": 117.7, "errors_from_the_lines_bend_and_any_leak_alone": {"permittivity": 0.01, "inverse_capacitance_m2_per_F": 0.07}, "electronic_permittivity": 4.5, "inverse_interface_capacitance_m2_per_F": 0.8, "added_oxide_thickness_A": 0.3}, "bulk_crystal": {"method": "The dielectric response of the film's bulk crystal in r²SCAN+rVV10, along the film's normal, at 0 K and in a fixed cell", "program": "our DFT code", "known_error": "Against measurements, the electronic value was 5% too high on average (41 crystals). The static one was a median of 5% off (43), but up to 60% too high where a mode is soft, and over three times too high in rutile.", "pressure_at_this_lattice_GPa": 0.3, "static_permittivity": 24.1, "electronic_permittivity": 4.51}, "structure": {"about": "As relaxed above. The first 80 atoms are the film's.", "cell_in_the_plane_A": [[3.924, 0.0], [0.0, 13.926]], "symbols": "O La O La O O La O La O O La O La O O La O La O O La O La O O La O La O O La O La O O La O La O O La O La O O La O La O O La O La O O La O La O O La O La O O La O La O O La O La O O La O La O Fe Co Fe Co Fe Co Fe Co Fe Co Fe Co Fe Co Fe Co Fe Co Fe Co Fe Co Fe Co Fe Co Fe Co Fe Co Fe Co Fe Co Fe Co Fe Co Fe Co Fe Co Fe Co Fe Co Fe Co Fe Co", "positions_A": "1.99 0.72 38.88; 1.99 6.58 38.27; 0.02 4.55 37.85; 1.99 2.79 37.73; 3.95 1.67 37.07; 1.99 6.05 35.99; 3.95 4.89 35.36; 1.99 3.00 35.19; 0.03 1.18 34.79; 1.99 0.06 34.10; 0.02 4.28 33.04; 1.99 3.17 32.33; 0.03 1.33 32.04; 3.94 6.43 31.83; 1.98 5.29 31.17; 2.00 2.66 30.04; 0.03 1.52 29.38; 0.00 6.64 29.13; 1.99 4.79 28.86; 0.03 3.66 28.19; 3.99 0.96 27.08; -0.01 6.81 26.40; 1.99 4.96 26.11; 4.01 3.11 25.89; 2.05 1.96 25.23; 3.92 6.32 24.08; 1.97 5.18 23.41; 0.16 3.29 23.30; 2.06 1.54 22.96; 0.10 0.44 22.14; 2.23 4.48 21.16; 0.27 3.40 20.28; 2.23 1.77 19.78; 2.28 6.66 19.94; 0.32 5.53 19.29; 0.35 3.13 17.83; 2.35 1.96 17.23; 3.62 0.00 17.47; 0.50 5.34 16.93; 2.53 4.16 15.61; 3.95 7.69 38.88; 3.95 13.54 38.27; 1.99 11.51 37.85; 3.95 9.75 37.73; 1.99 8.63 37.07; 0.03 13.01 35.99; 1.99 11.85 35.36; 3.95 9.96 35.19; 1.99 8.14 34.79; 0.02 7.03 34.10; 1.99 11.24 33.04; 0.03 10.14 32.33; 1.98 8.29 32.03; 2.00 13.39 31.83; 0.03 12.25 31.16; 3.94 9.63 30.03; 1.98 8.49 29.37; 2.01 13.59 29.13; 3.95 11.75 28.85; 1.99 10.64 28.17; 1.95 7.94 27.07; 2.03 13.77 26.39; 0.03 11.94 26.08; 1.93 10.08 25.87; -0.03 8.93 25.22; 2.02 13.31 24.05; 0.05 12.17 23.39; 1.85 10.25 23.24; 3.88 8.46 22.94; 1.91 7.33 22.20; 3.73 11.51 21.15; 1.75 10.37 20.36; 3.70 8.70 19.99; 3.69 13.64 19.89; 1.74 12.50 19.28; 1.62 9.96 17.98; 3.55 8.95 17.28; 2.38 6.76 17.49; 1.54 12.24 16.94; 3.51 11.08 16.23; 3.25 2.76 6.00; 1.29 4.15 6.00; 1.29 2.76 8.04; 3.25 4.15 8.04; 3.25 2.75 10.06; 1.29 4.14 10.05; 1.29 2.75 12.09; 3.25 4.14 12.08; 3.26 2.76 14.17; 1.29 4.14 14.01; 3.25 5.54 6.00; 1.29 6.93 6.00; 1.29 5.54 8.04; 3.25 6.93 8.04; 3.25 5.53 10.05; 1.29 6.93 10.05; 1.28 5.53 12.08; 3.25 6.92 12.05; 3.21 5.56 14.10; 1.25 6.95 14.00; 3.25 8.33 6.00; 1.29 9.72 6.00; 1.29 8.33 8.04; 3.25 9.72 8.04; 3.25 8.33 10.06; 1.29 9.72 10.05; 1.29 8.33 12.07; 3.26 9.73 12.07; 3.25 8.29 14.03; 1.32 9.67 13.99; 3.25 11.11 6.00; 1.29 12.50 6.00; 1.29 11.11 8.04; 3.25 12.50 8.04; 3.26 11.12 10.07; 1.29 12.50 10.05; 1.30 11.11 12.10; 3.26 12.50 12.08; 3.31 11.10 14.35; 1.33 12.54 13.93; 3.25 13.90 6.00; 1.29 1.36 6.00; 1.29 13.90 8.04; 3.25 1.36 8.04; 3.25 13.90 10.07; 1.29 1.36 10.05; 1.30 13.90 12.07; 3.26 1.37 12.08; 3.27 13.92 14.13; 1.30 1.36 14.01"}, "notes_on_the_results": {"warnings": ["In the film's middle, bonds have changed by 0.04 Å rms and the spacing by +0.8%. So it is no longer quite the named crystal."]}, "run_times": ["structure search with the learned potential PET-MAD and D3 (130 atoms): 178 s on 16 vCPUs (AMD EPYC).", "r²SCAN+rVV10 relaxation of the stack in our DFT code (130 atoms): 1,448 s on 32 vCPUs (AMD EPYC).", "r²SCAN+rVV10 gating of the stack with frozen ions in our DFT code (130 atoms): 2,285 s on 60 vCPUs (Intel Xeon).", "r²SCAN+rVV10 gating of the stack with relaxed ions in our DFT code (130 atoms): 7,482 s on 60 vCPUs (Intel Xeon).", "r²SCAN+rVV10 dielectric response of the bulk crystal in our DFT code (5 atoms): 27 s on 16 vCPUs (AMD EPYC)."]}